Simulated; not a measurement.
{"formula": "CaInMo2O8", "space_group": "I-4", "property": "piezoelectric response", "method": {"name": "r²SCAN+U (U = 2.7 eV on Mo), from the Berry phases and stresses of strained cells, the Born charges and the vibrations at Γ, at 0 K", "program": "dft", "known_error": "In our tests of r²SCAN on three crystals like wurtzite, d₃₃ was 2 to 20% from the measured one, and a soft crystal's coefficients, or those whose electrons' and atoms' parts largely cancel, can be much further off; none of those tests was on a magnet."}, "notes": ["The coefficients are the independent ones of one domain, in Voigt's notation, with x along a and y in the plane of a and b. e is for a held strain, and d for a free crystal. Both change sign in the inverted crystal.", "The remaining notes are on the crystal's structure and ground state.", "The gap in r²SCAN+U may be too narrow, but a U on Mo or W can also open a gap in a crystal that is really a metal.", "r²SCAN+U can choose the wrong magnetic order, or give one to a crystal that really has none.", "A U can give moments to a compound with one d electron that really has none, as it does the metal SrVO₃, and VO₂, whose ions really pair."], "structure": {"cell": {"a": 5.094, "c": 11.222}, "sites": [["Ca", "2a", 0, 0, 0], ["In", "2c", 0, 0.5, 0.25], ["Mo", "2b", 0, 0, 0.5], ["Mo", "2d", 0, 0.5, 0.75], ["O", "8g", 0.1682, 0.2413, 0.4142], ["O", "8g", 0.186, 0.7572, 0.8302]], "relaxed_in": "r²SCAN+U (U = 2.7 eV on Mo)", "starting_structure": "a calculated one from the Alexandria database"}, "values": {"largest_longitudinal_e_C_per_m2": null, "largest_longitudinal_d_pC_per_N": null, "largest_shear_d_pC_per_N": null, "size_of_hydrostatic_d_pC_per_N": null, "largest_longitudinal_g_mV_m_per_N": null, "largest_thickness_coupling_k2_percent": null, "largest_shear_thickness_coupling_k2_percent": null, "largest_clamped_film_e31f_C_per_m2": null, "largest_harvesting_figure_GPa": null, "e_C_per_m2": null, "d_pC_per_N": null}, "ground_state": {"method": "r²SCAN+U", "program": "dft", "energy_above_hull_meV_per_atom": 60, "magnetic_order": "antiferromagnetic"}, "notes_on_the_results": {"notes": ["No reliable coefficients were found. With the atoms free, the lowest eigenvalue of the elastic constants, which counts a shear's constant twice, is −24.9 GPa, and still −17.5 GPa with the vibrations and strains stiffened by their likely error, so in this method the structure is mechanically unstable. The lowest eigenvalue belongs to a strain in the proportions ε₁ = −0.2, ε₂ = 0.2, ε₆ = 1, with x along a and y in the plane of a and b. What the strained cells gave in r²SCAN+U follows. Those numbers are for a cell that is held in this shape, and don't count as results. Elastic constants, with the atoms free and no field: C₁₁ = 215, C₁₂ = 130, C₁₃ = 62.3, C₃₃ = 141, C₄₄ = 27.4, C₆₆ = 0.7 and C₁₆ = 26.9 GPa. Piezoelectric stress coefficients, with x along a and y in the plane of a and b: e₁₄ = −0.12, e₁₅ = 0.21, e₃₁ = −0.20 and e₃₆ = 0.82 C/m²."]}, "run_times": {"this_property": ["r²SCAN+U finite-difference Γ-point phonons with their ground state (24 atoms, 60 k-points, spin-polarised): 34 min on 16 vCPUs (Intel Xeon).", "r²SCAN+U single point with Berry-phase polarisation, 46 runs (24 atoms, spin-polarised): from 34 s to 2.3 min (both of those: 100 k-points) on 16 vCPUs, summing to 52 min.", "HSE06 single point (24 atoms, 16 k-points, spin-polarised): 4.0 min on 16 vCPUs (Intel Xeon).", "HSE06 DFPT permittivity and Born charges with their ground state (24 atoms, 16 k-points, further k-points of its own for the field's response, spin-polarised): 16 min on 32 vCPUs (Intel Xeon).", "Together these used 32 vCPU-hours."]}}